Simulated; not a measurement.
{"material": "amorphous Al₅₅Ba₃₅B₁₀ oxide", "nominal_atomic_percent": {"Al": 23.66, "B": 4.3, "Ba": 15.05, "O": 56.99}, "how_its_cells_were_made": "The learned potential PET-MAD-S 1.6 cooled 6 melts of about 100 atoms (starting temperature 4000 to 4400 K) at 110 to 120 K/ps, with its pressure corrected to DFT's, to 45% of their starting temperature, and then to 300 K in a few ps. VASP, in r²SCAN+rVV10 without spin, then relaxed each glass's atoms and volume at 0 K. Springs kept the hot anions from pairing. So fast a quench leaves more disorder than a real glass has, and the composition may really crystallise or unmix.", "cells": 6, "density": {"method": "The volume that VASP's r²SCAN+rVV10 gave after the learned potential's quench.", "known_error": "It was 4% from the measured density (root mean square) in 45 oxide glasses and dense films.", "g_per_cm3": 3.97}, "thermal_conductivity": {"method": "Calculated by the harmonic theory of Allen and Feldman, in r²SCAN+rVV10 without spin, by our plane-wave PAW DFT code. That relaxed each cell's atoms again at its volume, to 0.003 eV/Å, and found its force constants by perturbation theory, at 500 eV and Γ. They were interpolated to 4×4×4 wavevectors, with the long-ranged forces of the Born charges. A mode's diffusivity sums its couplings to the others by the heat flux, and we gave that sum's delta function a Gaussian's standard deviation of 1.2 meV, which is four spacings of the lower half of the modes. The modes have Bose–Einstein statistics, and the structure is frozen at every temperature. Anharmonicity, the long free paths of sound waves, any electrons' heat and a film's interfaces are left out.", "known_error": "It usually reads low, and it failed its check on films. For about 55 bulk oxide glasses at room temperature, it gave a median 0.8 of the measured value, and 0.65 to 1.1 for eight in ten. About a quarter of those were measured as diffusivities, which we multiplied by our own heat capacities. For 19 oxide and nitride films the median was 0.8 too, but that range was 0.5 to 1.6, and it predicted the changes between one laboratory's films no better than assuming none. In–Zn and In–Ga–Zn oxides read 0.45 to 0.75, and no oxide of Hf or Zr could be checked. Other temperatures are nearly unchecked, and the cold values can be much lower still, as Si₃N₄'s was at 100 K.", "numerical_tests": "In tests on three to fourteen oxide cells each, other k-points, a higher cutoff or HSE06 moved the value at 300 K by under 2%. Twice the atoms moved Al₂O₃'s by 2%, and SiO₂'s by −1 ± 8%. VASP's force constants, with our own sum, agreed within 3% in two cells.", "at_300_k_w_per_m_k": 0.609, "its_standard_error_over_the_cells": 0.008, "by_cell_at_300_k_w_per_m_k": {"1": 0.607, "2": 0.605, "3": 0.609, "4": 0.599, "5": 0.645, "6": 0.591}, "thermal_diffusivity_at_300_k_mm2_per_s": 0.321, "by_temperature_w_per_m_k": {"100 K": 0.325, "150 K": 0.437, "200 K": 0.515, "250 K": 0.57, "300 K": 0.609, "400 K": 0.659, "500 K": 0.688, "600 K": 0.706}}, "minimum_thermal_conductivity": {"method": "Cahill and Pohl's formula, for comparison, with the speeds of sound from Voigt's averages of VASP's r²SCAN+rVV10 elastic constants. For those a learned potential proposed how the ions follow a strain.", "known_error": "For about 75 oxides and nitrides, the value at 300 K was a median 1.0 times the measured one, and 0.7 to 1.6 for eight in ten. Such cells' Young's moduli average about a fifth under the measured ones, so the speeds are probably a tenth low.", "longitudinal_and_transverse_speeds_km_per_s": [4.8, 2.53], "at_300_k_w_per_m_k": 0.81, "at_high_temperature_w_per_m_k": 0.89}, "thermodynamics": {"method": "Our harmonic sums over the same r²SCAN+rVV10 modes of our DFT code, at constant volume.", "known_error": "They weren't checked against measurements. They leave out anharmonicity, expansion, the glass transition and the configurational entropy.", "heat_capacity_j_per_g_k": {"100 K": 0.214, "150 K": 0.303, "200 K": 0.375, "250 K": 0.432, "300 K": 0.477, "400 K": 0.541, "500 K": 0.581, "600 K": 0.607}, "vibrational_entropy_at_300_k_j_per_k_and_mole_of_atoms": 19.8, "zero_point_energy_mev_per_atom": 79.7}, "vibrations": {"method": "Our sums over the same harmonic r²SCAN+rVV10 modes and Allen–Feldman diffusivities of our DFT code, with the cells pooled. A participation ratio is 1 where all atoms share a mode's energy equally.", "known_error": "They weren't checked against measurements. In four cells of various glasses, VASP's wavenumbers agreed within about 5 cm⁻¹ (root mean square). So small a cell describes the lowest band poorly, and overstates a localised mode's participation ratio.", "columns": ["per cent of the modes", "their mean diffusivity in mm²/s", "per cent of the conductivity at 300 K", "their mean participation ratio at Γ", "per cent of the infrared intensity at Γ, by the Born charges of every cell"], "by_wavenumber_per_cm": {"0 to 100": [12.9, 0.439, 24.9, 0.15, 1.5], "100 to 200": [16.0, 0.345, 23.5, 0.37, 6.4], "200 to 300": [14.2, 0.363, 20.3, 0.41, 5.4], "300 to 400": [12.1, 0.349, 15.0, 0.4, 8.3], "400 to 500": [8.2, 0.267, 6.8, 0.36, 6.5], "500 to 600": [7.1, 0.175, 3.2, 0.27, 6.4], "600 to 700": [8.3, 0.167, 2.9, 0.24, 13.0], "700 to 800": [8.2, 0.134, 1.8, 0.16, 18.5], "800 to 900": [6.6, 0.153, 1.3, 0.11, 14.2], "900 to 1000": [2.8, 0.077, 0.2, 0.06, 4.6], "1000 to 1100": [1.0, 0.024, 0.0, 0.04, 1.3], "1100 to 1200": [0.3, 0.039, 0.0, 0.03, 1.6], "1200 to 1300": [0.8, 0.046, 0.0, 0.03, 3.6], "1300 to 1400": [0.9, 0.033, 0.0, 0.02, 5.0], "1400 to 1500": [0.6, 0.046, 0.0, 0.03, 3.2], "1500 to 1600": [0.1, 0.015, 0.0, 0.02, 0.5]}}, "dielectric_response": {"method": "Perturbation theory in r²SCAN+rVV10 by our DFT code, on a shifted 2×2×2 mesh, with the ions' part from the harmonic modes at Γ. One soft mode can dominate that part in a cell, so these are medians over every cell.", "known_error": "These weren't themselves checked against measurements. In 356 oxide cells both constants were a median 2% above those of a method in VASP, whose static constant erred by about 25% against measured oxides. That one was 1.6 to 1.8 times too high for five of nine films with much La or Zr, and only 0.4 to 0.6 of the four highest measured constants, those of Nb₂O₅, SrTa₂O₆, LaLuO₃ and a bismuth borate.", "electronic_dielectric_constant": 2.87, "static_dielectric_constant": 9.86, "mean_born_charges_e": {"Al": 2.54, "B": 2.1, "Ba": 2.6, "O": -1.9}}, "run_times": ["r²SCAN+rVV10 relaxation, perturbation theory with a field and Allen–Feldman sums in our DFT code, 6 runs (100 atoms): 436 to 572 s each on 16 vCPUs (AMD EPYC)."]}